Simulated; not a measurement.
{"material": "amorphous Zr₃₆Hf₃₄La₃₀ oxide", "family": "amorphous high-κ oxides", "design": {"base": "Hf", "second": "Zr", "second_percent": 36, "third": "La", "third_percent": 30, "fourth": null, "fourth_percent": 0, "nitrogen": 0}, "nominal_atomic_percent": {"Hf": 11.93, "La": 10.53, "O": 64.91, "Zr": 12.63}, "method": "One cell of this glass, which learned potentials quenched from the melt and DFT then relaxed. One cell's values scatter about the glass's. Springs kept the hot anions from pairing. So fast a quench leaves more disorder than a real glass has, and the composition may really crystallise or unmix. VASP then calculated the cells in r²SCAN+rVV10 at one k-point, without spin. A cell counts as relaxed if no force is over 0.15 eV/Å. A learned potential proposes how the ions follow a strain or a field, and directions in which it slides are pinned. That can leave one cell's modulus a fifth too high. The moduli are Voigt's averages, an upper bound. Neighbours are counted within 1.32 times the cation's usual distance to its three nearest anions, and their means are over the cations. The mean bond length averages each kind of bond's median. The formation energy is from the elements' crystals and molecules, whose runs had their own cutoff and k-meshes, with no correction. The electrons' responses are plain r²SCAN's. The spectrum is of independent electrons on a finer mesh, with the empty bands raised by HSE06's shift. Tauc's line is fitted where α is 30,000 to 200,000 per cm, and no gap is given where it ends well below the cells' lowest transitions. The index is at 633 nm, from ε∞ in a finite field, with that spectrum's dispersion.", "check_against_measurements": {"summary": "Against measurements on dense films and bulk glasses of oxides and oxynitrides, this method's mean error, and its root-mean-square error in a change, were: density 1% low and 5% (45 cases); Young's modulus 18% low and 21% (29 cases); index 1% high and 3% (34 cases); dielectric constant κ 3% low and 37% (76 cases); Tauc gap 13% low and 23% (31 cases, and 1 with no value). Over amorphous materials of all sorts, they were 1% high and 2% for 50 bond lengths, and 1% high and 13% for 53 coordination numbers. No formation energy or thermal conductivity was compared.", "properties": {"density": {"bar": "met", "least_change_taken_as_resolved": "12%"}, "Young's modulus": {"bar": "missed, with an error in a change of 21% (23% among films), against a bar of 11% and 64% for predicting no change", "least_change_taken_as_resolved": "26%"}, "refractive index": {"bar": "missed, with an error in a change of 4.1% among films, against a bar of 3.5% and 19% for predicting no change", "least_change_taken_as_resolved": "7%"}, "dielectric constant κ": {"bar": "missed, with an error in a change of 37% (45% among films), against a bar of 15% and 90% for predicting no change", "least_change_taken_as_resolved": "57%"}, "Tauc gap": {"bar": "missed, with an error in a change of 23%, against a bar of 9% and 39% for predicting no change", "least_change_taken_as_resolved": "26%"}, "mean bond length": {"bar": "missed, with an error in a change of 2.7% among films, against a bar of 2% and 22% for predicting no change", "least_change_taken_as_resolved": "4%"}, "mean coordination number": {"bar": "missed, with an error in a change of 13% (15% among films), against a bar of 10% and 69% for predicting no change", "least_change_taken_as_resolved": "17%"}}}, "known_limit": "In the comparison with measurements, five of nine films with much La or Zr had a calculated κ of 1.6 to 1.8 times the measured one, though two of LaLuO₃ had a third too little. So a rise in κ that comes from adding either may not be real.", "atoms_in_the_cell": {"Hf": 12, "La": 10, "O": 65, "Zr": 13}, "density_g_per_cm3": 6.964, "youngs_modulus_gpa": 126.996, "mean_coordination": 6.657, "mean_bond_length_angstrom": 2.248, "formation_energy_ev_per_atom": -3.736, "static_dielectric_constant": 22.928, "refractive_index": 2.103, "tauc_gap_ev": 5.258, "bulk_modulus_gpa": 123.883, "shear_modulus_gpa": 47.773, "electronic_dielectric_constant": 4.286, "hse06_gap_between_levels_at_gamma_ev": 5.213, "failures": [], "structure_from_the_learned_potential": {"cubic_cell_side_angstrom": 11.143, "positions_angstrom": {"Hf": [[1.646, 5.11, 9.314], [4.953, 5.595, 2.651], [8.083, 2.671, 8.17], [11.132, 10.433, 0.522], [5.17, 1.895, 8.437], [9.461, 8.896, 4.98], [1.43, 4.075, 3.19], [1.794, 0.608, 3.132], [7.439, 7.932, 8.371], [10.154, 2.126, 5.164], [4.684, 10.721, 0.416], [6.72, 2.877, 0.719]], "La": [[11.09, 8.144, 8.686], [7.067, 10.989, 3.205], [4.622, 4.9, 6.864], [6.438, 7.488, 4.908], [1.681, 6.91, 1.063], [3.28, 2.853, 0.22], [6.938, 3.003, 4.799], [7.204, 8.081, 1.053], [9.132, 5.386, 2.891], [1.582, 6.849, 5.113]], "O": [[1.288, 0.145, 10.224], [0.071, 5.769, 10.32], [10.723, 3.106, 3.303], [5.737, 8.752, 7.447], [4.695, 6.284, 8.725], [9.14, 8.626, 6.95], [6.797, 0.623, 7.765], [2.165, 2.373, 2.313], [0.624, 8.678, 11.073], [9.157, 6.89, 4.886], [9.18, 4.107, 5.406], [8.825, 1.452, 3.735], [7.033, 2.007, 9.908], [6.753, 7.182, 10.066], [5.427, 4.807, 4.557], [3.576, 7.072, 6.356], [4.979, 6.751, 0.911], [1.305, 3.03, 9.638], [0.036, 0.221, 2.338], [5.211, 9.514, 4.708], [3.825, 9.411, 9.987], [9.141, 6.804, 8.857], [5.25, 1.411, 1.134], [2.284, 4.642, 7.493], [2.97, 10.736, 1.835], [9.245, 1.122, 8.844], [1.905, 4.211, 5.042], [10.886, 10.559, 7.954], [2.03, 8.145, 2.944], [4.043, 0.985, 10.003], [1.113, 1.481, 4.992], [4.406, 7.267, 3.655], [11.142, 6.367, 6.937], [2.199, 9.39, 7.529], [7.187, 4.581, 10.705], [6.91, 6.401, 2.854], [8.253, 8.994, 3.325], [2.943, 5.16, 10.78], [6.503, 10.282, 10.958], [7.922, 1.153, 1.182], [7.689, 10.121, 5.636], [8.576, 1.745, 6.409], [0.342, 8.817, 5.332], [2.074, 7.098, 8.976], [9.238, 9.882, 0.435], [8.266, 9.753, 8.983], [10.22, 11.03, 5.516], [9.621, 3.773, 0.703], [9.023, 6.583, 0.866], [9.147, 4.283, 8.454], [2.508, 10.464, 4.558], [6.408, 3.299, 7.314], [10.261, 1.126, 11.082], [7.632, 3.434, 2.447], [7.278, 6.413, 6.919], [11.045, 2.56, 7.122], [0.394, 5.771, 2.905], [2.947, 5.113, 2.423], [1.754, 0.957, 7.644], [5.875, 1.003, 4.855], [4.743, 3.575, 9.556], [5.305, 9.575, 2.007], [5.149, 4.113, 1.144], [3.898, 2.62, 6.97], [4.28, 0.148, 7.56]], "Zr": [[8.194, 0.121, 10.47], [9.287, 5.727, 6.764], [8.869, 10.835, 7.266], [5.727, 10.671, 6.313], [9.182, 5.356, 10.462], [0.154, 1.463, 9.037], [9.646, 2.095, 1.796], [1.913, 2.858, 6.645], [3.724, 9.166, 3.309], [1.032, 10.618, 6.152], [5.339, 5.526, 10.495], [3.744, 7.94, 8.135], [2.829, 10.808, 8.933]]}}, "structure_relaxed_by_dft": {"cubic_cell_side_angstrom": 11.113, "positions_angstrom": {"Hf": [[1.616, 5.111, 9.264], [4.919, 5.579, 2.638], [8.066, 2.672, 8.171], [0.025, 10.43, 0.539], [5.167, 1.863, 8.424], [9.424, 8.892, 4.959], [1.426, 4.051, 3.177], [1.797, 0.597, 3.121], [7.416, 7.899, 8.351], [10.121, 2.109, 5.156], [4.652, 10.676, 0.402], [6.677, 2.842, 0.705]], "La": [[11.07, 8.134, 8.676], [7.023, 10.956, 3.187], [4.617, 4.87, 6.879], [6.358, 7.426, 4.93], [1.614, 6.876, 1.058], [3.24, 2.861, 0.214], [6.928, 2.999, 4.798], [7.199, 8.071, 1.075], [9.105, 5.391, 2.909], [1.6, 6.826, 5.09]], "O": [[1.301, 0.196, 10.229], [0.059, 5.805, 10.285], [10.686, 3.106, 3.315], [5.746, 8.742, 7.402], [4.744, 6.322, 8.702], [9.086, 8.61, 6.93], [6.779, 0.615, 7.736], [2.15, 2.354, 2.293], [0.671, 8.684, 11.022], [9.127, 6.874, 4.892], [9.147, 4.093, 5.392], [8.779, 1.449, 3.738], [6.992, 1.975, 9.876], [6.821, 7.105, 10.067], [5.411, 4.819, 4.553], [3.616, 7.054, 6.323], [4.97, 6.737, 0.912], [1.28, 3.055, 9.638], [0.031, 0.195, 2.37], [5.198, 9.481, 4.675], [3.835, 9.388, 9.95], [9.131, 6.795, 8.802], [5.205, 1.399, 1.131], [2.29, 4.601, 7.47], [2.928, 10.685, 1.793], [9.213, 1.116, 8.839], [1.965, 4.213, 5.008], [10.858, 10.535, 7.951], [1.978, 8.143, 2.929], [4.017, 0.987, 9.973], [1.116, 1.475, 4.968], [4.327, 7.228, 3.642], [0.027, 6.322, 6.927], [2.196, 9.369, 7.493], [7.173, 4.534, 10.671], [6.874, 6.387, 2.857], [8.253, 8.982, 3.287], [2.939, 5.173, 10.71], [6.493, 10.243, 10.967], [7.887, 1.14, 1.175], [7.67, 10.107, 5.595], [8.552, 1.748, 6.411], [0.334, 8.794, 5.333], [2.085, 7.087, 8.91], [9.253, 9.835, 0.405], [8.211, 9.717, 8.957], [10.194, 11.009, 5.514], [9.622, 3.793, 0.692], [9.031, 6.589, 0.894], [9.151, 4.269, 8.454], [2.516, 10.431, 4.555], [6.405, 3.288, 7.291], [10.236, 1.136, 11.081], [7.646, 3.406, 2.413], [7.25, 6.378, 6.909], [11.024, 2.551, 7.1], [0.392, 5.755, 2.921], [2.925, 5.074, 2.362], [1.756, 0.96, 7.635], [5.847, 1.008, 4.838], [4.746, 3.572, 9.519], [5.268, 9.534, 1.994], [5.132, 4.098, 1.146], [3.9, 2.584, 6.945], [4.271, 0.123, 7.552]], "Zr": [[8.186, 0.095, 10.453], [9.272, 5.711, 6.753], [8.831, 10.808, 7.249], [5.702, 10.636, 6.284], [9.128, 5.38, 10.438], [0.146, 1.484, 9.024], [9.589, 2.123, 1.806], [1.93, 2.833, 6.596], [3.697, 9.139, 3.29], [1.032, 10.582, 6.133], [5.325, 5.51, 10.468], [3.751, 7.944, 8.101], [2.797, 10.781, 8.912]]}}, "run_times": ["melt and quench on the learned potential PET-MAD-S 1.6 (with VASP's single points, to correct its pressure), 6 runs (97 to 102 atoms): 5,037 to 9,894 s each on 4 vCPUs (AMD EPYC).", "r²SCAN+rVV10 relaxation in VASP, 6 runs (97 to 102 atoms): 474 to 1,814 s each on 16 vCPUs (AMD EPYC, Intel Xeon).", "r²SCAN response to a field in VASP, 4 runs (97 to 102 atoms): 2,127 to 4,084 s each on 16 vCPUs (AMD EPYC, Intel Xeon).", "r²SCAN+rVV10 force constants in VASP, 4 runs (97 to 102 atoms): 899 to 1,404 s each on 16 vCPUs (AMD EPYC, Intel Xeon).", "r²SCAN+rVV10 elastic constants in VASP, 6 runs (97 to 102 atoms): 1,483 to 3,264 s each on 16 vCPUs (AMD EPYC, Intel Xeon).", "HSE06 levels in VASP, 4 runs (97 to 102 atoms): 374 to 508 s each on 16 vCPUs (AMD EPYC, Intel Xeon).", "r²SCAN optical spectrum in VASP, 4 runs (97 to 102 atoms): 827 to 1,384 s each on 16 vCPUs (AMD EPYC, Intel Xeon)."]}